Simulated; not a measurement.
{"formula": "GdScO3", "space_group": "Pnma", "property": "the electronic and static permittivities, Born charges and optical vibrations at Γ", "method": {"name": "the dielectric response, starting from the crystal as relaxed in PBE0", "program": "our DFT code", "run_in": "PBE0", "as_run": ["Our DFT code calculated the response to a field and the vibrations at Γ by perturbation theory in PBE0, for the relaxed crystal, in its magnetic order. The force constants come from a coarser k-mesh than usual, on which soft polar vibrations come out too soft."], "by_quantity": ["birefringence: PBE0, of the electrons alone, at long wavelengths; in size", "refractive index: PBE0, of the electrons alone, at long wavelengths"], "in_general": "Perturbation theory gives the electronic permittivity and, except in most magnets, the Born charges. Where it can't take the ground state's functional, another stands in. Harmonic vibrations give the ions' part. Against measurements, r²SCAN's electronic permittivity was typically 5% off (HSE06's 2%), at worst 31% high or 66% low, and the top frequency 3%. Across 120 crystals, r²SCAN's static permittivity was typically 4% off below 20, and 21% above. Our DFT code gives the electrons' response and force constants. A repeat uses VASP. Our own scripts take slopes where runs give only forces or Berry phases, impose symmetry and sum rules, find the modes, and apply Gonze and Lee's formulas."}, "notes": ["Our DFT code calculated the response to a field and the vibrations at Γ by perturbation theory in PBE0, for the relaxed crystal, in its magnetic order. The force constants come from a coarser k-mesh than usual, on which soft polar vibrations come out too soft."], "values": {"electronic_permittivity": 4.19, "static_permittivity": 25.3, "refractive_index": 2.046, "birefringence": 0.05, "lowest_optical_vibration_at_Γ_in_cm⁻¹": 85, "highest_vibration_at_Γ_without_the_longitudinal_shift_in_cm⁻¹": 670, "highest_vibration_at_Γ_with_the_longitudinal_shift_in_cm⁻¹": 688}, "structure": {"cell": {"a": 5.739, "b": 7.951, "c": 5.478}, "sites": [["Gd", "4c", 0.0592, 0.25, 0.4818], ["Sc", "4a", 0, 0, 0], ["O", "4c", 0.4493, 0.25, 0.6218], ["O", "8d", 0.1963, 0.564, 0.6943]], "relaxed_in": "PBE0", "starting_structure": "a measured one from the Crystallography Open Database"}, "notes_on_the_results": {"notes": ["Electronic permittivity ε∞, with the ions held: 4.24 along a, 4.06 along b and 4.26 along c, with a mean of 4.19. Well below the gap and above the vibrations, the mean gives a refractive index of 2.046, and the birefringence is 0.050.", "Born charges in e, as means over directions: Gd +3.88 (principal values +3.55, +3.86 and +4.22), Sc +3.90, O1 −2.60 (principal values −2.93, −2.92 and −1.96), O2 −2.58 (principal values −3.16, −2.47 and −2.13).", "Static permittivity, with the ions free and the cell held: 21.3 along a, 29.5 along b and 25.0 along c, with a mean of 25.3. Of the 21.1 that the ions add to the mean, 5.52 comes from the vibration at 120 cm⁻¹ (kinetic energy 69% O, 20% Gd and 11% Sc), 3.59 from that at 167 cm⁻¹ (55% O, 29% Gd and 16% Sc) and 2.07 from that at 193 cm⁻¹ (43% O, 33% Gd and 24% Sc). The lowest vibration that adds 0.1 or more is at 99 cm⁻¹ (83% Gd and 12% Sc), and adds 0.31. The polar vibrations' mean frequency, weighted by what each adds and taken over inverse squares, is 172 cm⁻¹.", "Optical vibrations at Γ, without the longitudinal shift, run from 85 to 670 cm⁻¹, and number 57. The lowest one's kinetic energy is 77% Gd and 17% O, and the highest one's 100% O. With the field that a long polar wave brings, the highest frequency in any direction is 688 cm⁻¹, and that vibration's kinetic energy is 76% O and 20% Sc."]}, "run_times": {"this_calculation": ["Our DFT code, PBE0 DFPT Γ-point phonons with their ground state (20 atoms, 3×3×3 k-mesh, spin-polarised): 31 min on 32 vCPUs (AMD EPYC).", "Our DFT code, PBE0 single point (20 atoms, 18 k-points, spin-polarised): 64 s on 16 vCPUs (Intel Xeon).", "Our DFT code, PBE0 DFPT permittivity and Born charges with their ground state, 2 runs (20 atoms, spin-polarised): 5.2 min (18 k-points) and 21 min (54 k-points) on 32 vCPUs (Intel Xeon).", "Together these used 31 vCPU-hours."]}}